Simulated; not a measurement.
{"step": "TiF3* → TiF2* + F*", "covered_by": "Si*, 12 in the cell, or 8.8 a nm²", "face": "C54-TiSi₂(111)", "about": "Part of a network of reactions for the thermal atomic layer deposition of TiSi2 on itself. The slab was cut from the crystal at rev-vdW-DF2's lattice (a = 4.805, b = 8.267, c = 8.541 Å), and is 6.9 Å thick, with its lowest 42% of atoms held and Si outermost. In rev-vdW-DF2 it had the lowest surface energy of 26 endings of 9 low-index faces that aren't polar, each in its smallest cell, at chemical potentials midway between those of the film's equilibria with its two neighbouring solids. In rev-vdW-DF2's tests of this slab with Cl, CO and an adatom, a finer k-mesh than the energies' moved an energy of adsorption by up to 0.01 eV (1.1%), a wider cell (where the site was the same) by 0.006 eV (0.5%), and more held layers by 0.04 eV (3.5%), where the percentages are of those energies' mean size. The film is taken to be this form of the crystal, though it may grow in another, or be amorphous.", "method": "Plane-wave PAW DFT in our DFT code. rev-vdW-DF2 made the structures and vibrations, from starts that learned potentials proposed, and r²SCAN+rVV10, optB88-vdW and RPBE are single points on those structures. optB88-vdW is close kin to rev-vdW-DF2, so their agreement shows little. RPBE has no dispersion, so it binds large fragments too weakly, to the slab and to each other. A star marks what is adsorbed. Energies are electronic, with no zero-point energy unless they say so. PET-MAD ran with D3 dispersion. The slab is Ti24Si48, with its lowest 30 atoms held, in a cell of 1.36 nm² by 25 Å, with a dipole correction. Its k-mesh is 2×2 shifted for structures and 3×3 for energies, which are extrapolated from a Gaussian smearing of 0.2 eV. Each energy had a search for lower electronic states. rev-vdW-DF2's also tested for a magnet, and the other methods have spin only where it found one. In a bond or a structure the slab's atoms are marked (s) and the layer's (l), and z is from the slab's highest atom under the layer alone. Atoms count as bonded within 1.22 times the sum of their covalent radii plus 0.1 Å, and hollows of different stacking aren't told apart. Wavenumbers are with the slab held still, so by the reduced mass the stretch of a bond to one of its atoms is too low, by up to about half where that atom is much the lighter. The layer is held still too, so the stretch of a heavy atom's bond to one of its light atoms can be several times too low. The layer serves as the surface. Its atoms stay near their places in the lowest arrangement found in which all touch the slab, and none of the slab's moves by over about 1.8 Å. Each energy is taken against that layer alone. Whatever the equation names is added to the whole layer. Whether such a layer would form, or last at a process's temperature, isn't tested here. Each reactant and product is at its lowest found, in a cell of its own with the whole layer.", "the_layer_alone_in_rev-vdW-DF2": {"copies_by_their_bonds": {"Si to 4 Si and 2 Ti": 6, "Si to 2 Si and 1 Ti": 6}, "contacts_of_bonding_length_between_copies": {"Si–Si": 12}, "it_rebuilds_the_face": "It moves atoms of the slab by up to about 1.2 Å."}, "search": "The learned potential PET-MAD began 18 scans and 40 guesses with the bonds half made, and refined the lowest. DFT tried 3 of its lowest paths, and a lower one may exist. Moves between sites are taken to be faster than the step.", "known_errors": ["Against 15 barriers of small molecules on Ru, Rh, Ir and NiAl, derived from measurements (three are those of functionals that match molecular beams, one of them RPBE), the mean absolute error was 0.41 eV (46% of the mean size) in rev-vdW-DF2, 0.50 (55%) in r²SCAN+rVV10, 0.35 (39%) in optB88-vdW and 0.16 (18%) in RPBE. On average rev-vdW-DF2 put the 7 from the gas 0.56 eV (77%) too low, the 5 splittings on the surface 0.29 eV (31%) too low and the 3 recombinations 0.28 eV (22%) too high. In rev-vdW-DF2, 29 differences between them of over 0.2 eV (0.87 on average) were 58% off, and 86% had the right sign. So rev-vdW-DF2 missed our pass mark (0.2 eV and 25%, with differences under 50% off and 85% right in sign). RPBE met it. Trends between faces are barely tested. No measured case had a halogen, a precursor or a large ligand, or was on Mo or a silicide.", "In all 26 whole reactions that were checked against tabulated enthalpies (of metal halides, carbonyls and RuO₄), all four methods put the way from the gaseous precursor to the film too far uphill, by a mean 1.6 to 1.9 eV a molecule (47% to 57% of the mean size). Their spread doesn't show this error, and how it's shared among the steps is unknown.", "That check is of clean faces. Among spectators only two values were checked, water's binding among O on Ru and CO's barrier to burning among O on Rh (with 0.44 of a layer, against the measured 0.5), and the mean absolute error was 0.18 eV (20% of the mean size) in rev-vdW-DF2, 0.33 (37%) in r²SCAN+rVV10, 0.18 (21%) in optB88-vdW and 0.27 (30%) in RPBE. These are too few for a pass.", "A lower arrangement may exist. A fragment that is no step's reactant has seldom had such a start.", "Of 161 random states and tops on covered faces, a search twice as long from another seed found one lower by over 0.1 eV for 29 (18%), by 1.12 eV at most, and only a higher one for 25. It found one for 1 of the 2 that had none.", "In 14 random cases with no spin in the narrower cells, VASP's r²SCAN+rVV10 gave the saddles' heights over their two ends within 0.008 eV of this program's on average (1.0% of their mean size), and 0.04 eV at worst."], "outcome": "The top is a saddle that was converged on DFT's forces, with a negative curvature along its mode. DFT relaxations from its two sides gave the structures before and after it. Those could stop at 0.05 eV/Å, so either may be a shelf and no true minimum.", "top_above_the_reactants_eV": {"covered": {"rev-vdW-DF2": 0.55, "r²SCAN+rVV10": 0.49, "optB88-vdW": 0.59, "RPBE": 0.58, "range": "0.10 eV, 18% of their mean size (0.10 eV without RPBE)"}, "clean": {"rev-vdW-DF2": 0.59, "r²SCAN+rVV10": 0.6, "optB88-vdW": 0.61, "RPBE": 0.61}}, "top_above_the_products_eV": {"covered": {"rev-vdW-DF2": 0.67, "r²SCAN+rVV10": 0.68, "optB88-vdW": 0.61, "RPBE": 0.56, "range": "0.12 eV, 19% of their mean size (0.07 eV without RPBE)"}, "clean": {"rev-vdW-DF2": 0.27, "r²SCAN+rVV10": 0.28, "optB88-vdW": 0.27, "RPBE": 0.34}}, "reaction_energy_eV": {"covered": {"rev-vdW-DF2": -0.12, "r²SCAN+rVV10": -0.2, "optB88-vdW": -0.02, "RPBE": 0.02, "range": "0.22 eV, of values near zero (0.18 eV without RPBE)", "signs": "too near zero to tell"}, "clean": {"rev-vdW-DF2": 0.31, "r²SCAN+rVV10": 0.32, "optB88-vdW": 0.34, "RPBE": 0.28}}, "rise_of_the_top_from_the_clean_face_eV": {"rev-vdW-DF2": 0.1, "r²SCAN+rVV10": -0.01, "optB88-vdW": 0.12, "RPBE": 0.09, "range": "0.13 eV, of values near zero (0.13 eV without RPBE)", "signs": "too near zero to tell"}, "rates": {"about": "By transition-state theory, at kT/h over the highest in free energy of the top and the two sides, with no tunnelling, diffusion or count of equivalent paths. Where two fragments meet, a constant is per site, and is to be multiplied by both coverages. The adsorbate's atoms vibrate harmonically on a rigid slab, with imaginary modes and those under 50 cm⁻¹ raised to that, which understates the entropy of what is loosely bound. They leave out the layer's own vibrations and the entropy of its arrangements.", "°C": [200, 300, 400], "forward": {"rev-vdW-DF2_zero_point_change_to_the_top_eV": -0.01, "rev-vdW-DF2_prefactor_over_the_top_at_300_°C_per_s": "8.1e+11", "log10_rate_constant_per_s": {"rev-vdW-DF2": [6.1, 7.1, 7.8], "r²SCAN+rVV10": [6.8, 7.7, 8.3], "optB88-vdW": [5.6, 6.7, 7.5], "RPBE": [5.8, 6.9, 7.6], "range": [1.2, 1.0, 0.8], "range_without_RPBE": [1.2, 1.0, 0.8]}}, "backward": {"rev-vdW-DF2_zero_point_change_to_the_top_eV": 0.0, "rev-vdW-DF2_prefactor_over_the_top_at_300_°C_per_s": "2.2e+12", "log10_rate_constant_per_s": {"rev-vdW-DF2": [5.2, 6.5, 7.4], "r²SCAN+rVV10": [5.0, 6.3, 7.2], "optB88-vdW": [5.8, 6.9, 7.7], "RPBE": [6.4, 7.4, 8.2], "range": [1.4, 1.1, 1.0], "range_without_RPBE": [0.8, 0.6, 0.5]}}}, "in_rev-vdW-DF2": {"apart": {"TiF3*": "Ti to 2 Si", "TiF2*": "Ti to 4 Si", "F*": "F to 1 Si"}, "along_the_path": {"before": {"eV_against_the_top_on_the_structures_mesh": -0.15, "parting_Ti1–F3_Å": 2.29, "bonded": "Ti to 2 Si; F to 1 Si"}, "top": {"eV_against_the_top_on_the_structures_mesh": 0.0, "parting_Ti1–F3_Å": 3.5, "bonded": "Ti to 2 Si; F to 1 Si"}, "after": {"eV_against_the_top_on_the_structures_mesh": -0.62, "parting_Ti1–F3_Å": 4.52, "bonded": "Ti to 4 Si; F to 1 Si"}}, "at_the_top": {"bonds_to_the_slab_Å": {"Ti1–Si(l)": [2.5, 2.56], "F3–Si(l)": [1.62]}, "own_bonds_Å": {"Ti1–F2": 1.76, "Ti1–F4": 1.78}, "bader_charge_e": -0.37, "bader_charges_e": {"Ti1": 1.76, "F2": -0.61, "F3": -0.87, "F4": -0.65}, "work_function_eV": {"the_layer_alone": 5.03, "with_it": 5.17}, "wavenumbers_cm-1": "34i 77 87 102 103 125 145 188 244 613 669 746", "structure_Å": "Ti1 0.00 0.00 2.59; F2 1.26 -0.23 3.80; F3 2.84 2.05 2.58; F4 -1.68 0.21 3.13; Si(l) 0.97 0.60 0.30; Si(l) 0.02 -1.94 1.02; Si(l) 3.00 2.13 0.96"}}, "run_times": ["a search for a fragment's layers with the learned potential PET-MAD (102 atoms): 2,171 s on 16 vCPUs (AMD EPYC).", "anneals by molecular dynamics, and relaxations with a learned potential, and not DFT (84 atoms): 143 s on one shared H100.", "relaxations with a learned potential, and not DFT (84 atoms): 1 s on one shared H100.", "rev-vdW-DF2 relaxation of a slab in our DFT code, 3 runs (84 atoms): 60 to 68 s each on 16 vCPUs (AMD EPYC).", "rev-vdW-DF2 single point on a slab in our DFT code, with a search for lower electronic states, 4 runs (84 to 88 atoms): 19 to 669 s each on 16 vCPUs (AMD EPYC, Intel Xeon).", "a search for a fragment's poses with the learned potential PET-MAD (88 atoms): 406 s on 16 vCPUs (AMD EPYC).", "a search for a step's saddles with the learned potential PET-MAD (88 atoms): 501 s on 16 vCPUs (AMD EPYC).", "rev-vdW-DF2 search for a saddle and its ends in our DFT code, with the learned potential PET-MAD choosing the steps (88 atoms): 1,504 s on 16 vCPUs (Intel Xeon).", "r²SCAN+rVV10 single point on a slab in our DFT code, with a search for lower electronic states, 2 runs (84 to 88 atoms): 113 to 125 s each on 16 vCPUs (AMD EPYC).", "optB88-vdW single point on a slab in our DFT code, with a search for lower electronic states, 2 runs (84 to 88 atoms): 39 to 71 s each on 16 vCPUs (AMD EPYC, Intel Xeon).", "RPBE single point on a slab in our DFT code, with a search for lower electronic states, 2 runs (84 to 88 atoms): 43 to 77 s each on 16 vCPUs (Intel Xeon).", "rev-vdW-DF2 force constants of an adsorbate by finite differences in our DFT code (88 atoms): 263 s on 16 vCPUs (AMD EPYC)."]}